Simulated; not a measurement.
{"formula": "FeCoIr3", "space_group": "R3m", "property": "Bader charges", "method": {"name": "r²SCAN, with Bader's analysis of the density", "program": "our DFT code", "known_error": "In our tests on over 100 crystals, our DFT code's and VASP's mean charges of an element differed by 0.01 e in the median, and by about 0.3 e at most, in perchlorates, where our DFT code's match a calculation with all the electrons."}, "notes": ["Sites are numbered by element in the order of the structure's list, and are given only where an element's atoms differ by 0.05 e or more.", "A Bader charge is not an oxidation state: in a salt it's usually smaller, and in an alloy it also counts how the atoms share the space.", "Our own script averages the atoms' charges, and gives any maximum of the density on a bond between two like atoms of a non-metal or metalloid to those atoms.", "Electrons between the atoms, as in an electride, count as an atom's unless the density has a maximum there.", "The values leave out spin–orbit coupling.", "The remaining notes are on the crystal's structure and ground state.", "r²SCAN puts the magnetic metals Cr, Fe and Co too low in energy beside many of their compounds, so one that has been made can seem unstable, most of all where that element is among its competing phases.", "r²SCAN can give a metal moments that are too large, or that the real one lacks, and can choose the wrong order."], "structure": {"cell": {"a": 2.682, "c": 32.022}, "sites": [["Fe", "3a", 0, 0, 0], ["Co", "3a", 0, 0, 0.2018], ["Ir", "3a", 0, 0, 0.3989], ["Ir", "3a", 0, 0, 0.6006], ["Ir", "3a", 0, 0, 0.8041]], "relaxed_in": "r²SCAN", "starting_structure": "a calculated one from the Alexandria database"}, "values": {"mean_charges_e": {"Fe": 0.59, "Co": 0.43, "Ir": -0.34}, "charges_of_unlike_sites_e": {"Ir1": -0.3, "Ir2": -0.49, "Ir3": -0.22}, "mean_basin_volumes_Å3": {"Fe": 10.2, "Co": 10.2, "Ir": 15.3}}, "ground_state": {"method": "r²SCAN", "program": "our DFT code", "energy_above_hull_meV_per_atom": 81, "magnetic_order": "ferrimagnetic"}, "run_times": {"this_property": ["Our DFT code, r²SCAN single point with Bader charges (5 atoms, 1,568 k-points, spin-polarised): 1.7 min on 4 vCPUs (AMD EPYC)."]}}